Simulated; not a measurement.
{"formula": "Mo5Ge3", "space_group": "I4/mcm", "property": "Raman spectrum", "method": {"name": "harmonic modes at Γ, from force constants by perturbation theory in r²SCAN", "program": "The DFT code, with our own scripts for the modes and their symmetries", "known_error": "In our tests on 8 metals, half of 23 measured Raman lines were met within 2.1%, but three were 13 to 15% off."}, "notes": ["Only a few kinds of bond are examined in naming a mode's motion, so it may also stretch others.", "The lines' areas aren't calculated.", "The k-points can move a metal's low modes far: in our tests a denser mesh raised one by half in one metal, and made a large imaginary one real in another."], "caution": "Some of these results are doubtful; see the notes after them.", "values": {"lines_allowed_by_symmetry": 15, "strongest_line_cm-1": null, "strongest_line_percent_of_area": null, "strongest_line_efficiency_1e-9_per_cm_per_sr": null, "total_efficiency_1e-9_per_cm_per_sr": null, "lines": [{"frequency_cm-1": 110, "symmetry": "Eg", "kinetic_energy_and_motion": "Mo 55%, Ge 45%"}, {"frequency_cm-1": 123, "symmetry": "B1g", "kinetic_energy_and_motion": "Mo 55%, Ge 45%"}, {"frequency_cm-1": 139, "symmetry": "B2g", "kinetic_energy_and_motion": "Mo 78%, Ge 22%"}, {"frequency_cm-1": 142, "symmetry": "Eg", "kinetic_energy_and_motion": "Mo 87%"}, {"frequency_cm-1": 150, "symmetry": "Eg", "kinetic_energy_and_motion": "Ge 51%, Mo 49%; stretches Mo–Ge"}, {"frequency_cm-1": 151, "symmetry": "A1g", "kinetic_energy_and_motion": "Mo 71%, Ge 29%"}, {"frequency_cm-1": 153, "symmetry": "B1g", "kinetic_energy_and_motion": "Mo 100%"}, {"frequency_cm-1": 187, "symmetry": "A1g", "kinetic_energy_and_motion": "Mo 98%"}, {"frequency_cm-1": 204, "symmetry": "B2g", "kinetic_energy_and_motion": "Mo 99%"}, {"frequency_cm-1": 207, "symmetry": "Eg", "kinetic_energy_and_motion": "Ge 63%, Mo 37%; stretches Mo–Ge"}, {"frequency_cm-1": 235, "symmetry": "B2g", "kinetic_energy_and_motion": "Mo 81%, Ge 19%"}, {"frequency_cm-1": 237, "symmetry": "Eg", "kinetic_energy_and_motion": "Mo 72%, Ge 28%; stretches Mo–Ge"}, {"frequency_cm-1": 272, "symmetry": "B1g", "kinetic_energy_and_motion": "Ge 55%, Mo 45%; stretches Mo–Ge"}, {"frequency_cm-1": 283, "symmetry": "A1g", "kinetic_energy_and_motion": "Ge 69%, Mo 31%; stretches Mo–Ge"}, {"frequency_cm-1": 289, "symmetry": "B2g", "kinetic_energy_and_motion": "Ge 59%, Mo 41%; stretches Mo–Ge"}], "optical_modes_by_where_symmetry_allows_them": {"Raman": "3A1g + 3B1g + 4B2g + 5Eg", "infrared": "3A2u + 7Eu", "neither Raman nor infrared": "A1u + 4A2g + 2B1u + B2u"}}, "structure": {"cell": {"a": 9.847, "c": 4.958}, "sites": [["Mo", "4b", 0, 0.5, 0.25], ["Mo", "16k", 0.0775, 0.23, 0], ["Ge", "4a", 0, 0, 0.25], ["Ge", "8h", 0.1678, 0.6678, 0]], "relaxed_in": "r²SCAN", "starting_structure": "a calculated one from the Materials Project"}, "ground_state": {"method": "r²SCAN", "program": "dft", "energy_above_hull_meV_per_atom": 47, "magnetic_order": "none"}, "notes_on_the_results": {"notes": ["In r²SCAN the crystal has no gap, so any laser would be in resonance.", "A separate calculation of its harmonic spectrum, by frozen waves, found no imaginary mode at its own wavevectors."]}, "run_times": {"this_property": ["r²SCAN DFPT Γ-point phonons with their ground state (16 atoms, 360 k-points): 28 min on 16 vCPUs (AMD EPYC)."]}}